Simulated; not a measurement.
{"formula": "K6Co2O5", "space_group": "P4_2/mnm", "property": "Raman spectrum", "method": {"name": "harmonic modes at Γ, from force constants by displacements in r²SCAN+U, and Raman tensors by perturbation theory in PBEsol, with Placzek's formula for a powder's areas at 532 nm and 300 K, off resonance", "program": "The DFT code, with our own scripts for the modes, their symmetries and their areas", "known_error": "In our tests on 11 magnets with a gap, ten of them with a U, half of 62 measured Raman lines were met within 1.2%, and nine in ten within 3.8%."}, "notes": ["Strongest means of largest area. Widths aren't calculated, and a narrow line may stand taller.", "At third order the DFT code takes a magnet only in a GGA without a U, whose gap is usually far too narrow, and the response may then be several times too large. So the lines' areas, the permittivity and any longitudinal frequency are unsettled, and nothing that rests on them counts as a value.", "Only a few kinds of bond are examined in naming a mode's motion, so it may also stretch others.", "The magnetic order has less symmetry than the atoms, and the modes are averaged over its domains, so any splitting that it causes is left out.", "Scattering by magnons is left out.", "The remaining notes are on the crystal's structure and ground state.", "In our tests on oxides, the gap in r²SCAN with a U missed measured ones by 0.5 eV on average, and was about as often too wide as too narrow.", "r²SCAN+U can choose the wrong magnetic order, or give one to a crystal that really has none."], "caution": "Some of these results are doubtful; see the notes after them.", "structure": {"cell": {"a": 6.545, "c": 11.919}, "sites": [["K", "4d", 0, 0.5, 0.25], ["K", "4e", 0, 0, 0.2182], ["K", "4f", 0.3204, 0.3204, 0], ["Co", "4g", 0.2076, 0.7924, 0], ["O", "2a", 0, 0, 0], ["O", "8j", 0.2094, 0.2094, 0.3617]], "relaxed_in": "r²SCAN+U (U = 2.3 eV on Co)", "starting_structure": "a measured one from the Crystallography Open Database"}, "values": {"lines_allowed_by_symmetry": 24, "strongest_line_cm-1": null, "strongest_line_percent_of_area": null, "strongest_line_efficiency_1e-9_per_cm_per_sr": null, "total_efficiency_1e-9_per_cm_per_sr": null, "lines": [{"frequency_cm-1": 34, "symmetry": "Eg", "area_percent_of_strongest": null, "kinetic_energy_and_motion": "K 63%, O 35%"}, {"frequency_cm-1": 53, "symmetry": "Eg", "area_percent_of_strongest": null, "kinetic_energy_and_motion": "K 61%, Co 22%, O 17%"}, {"frequency_cm-1": 61, "symmetry": "B1g", "area_percent_of_strongest": null, "kinetic_energy_and_motion": "K 87%"}, {"frequency_cm-1": 69, "symmetry": "Eg", "area_percent_of_strongest": null, "kinetic_energy_and_motion": "K 71%, Co 16%"}, {"frequency_cm-1": 92, "symmetry": "B1g", "area_percent_of_strongest": null, "kinetic_energy_and_motion": "Co 49%, K 43%"}, {"frequency_cm-1": 102, "symmetry": "Eg", "area_percent_of_strongest": null, "kinetic_energy_and_motion": "K 55%, Co 24%, O 21%"}, {"frequency_cm-1": 102, "symmetry": "B2g", "area_percent_of_strongest": null, "kinetic_energy_and_motion": "K 94%"}, {"frequency_cm-1": 114, "symmetry": "A1g", "area_percent_of_strongest": null, "kinetic_energy_and_motion": "K 94%"}, {"frequency_cm-1": 130, "symmetry": "B2g", "area_percent_of_strongest": null, "kinetic_energy_and_motion": "K 98%"}, {"frequency_cm-1": 132, "symmetry": "Eg", "area_percent_of_strongest": null, "kinetic_energy_and_motion": "K 54%, O 45%"}, {"frequency_cm-1": 152, "symmetry": "B1g", "area_percent_of_strongest": null, "kinetic_energy_and_motion": "K 63%, Co 27%"}, {"frequency_cm-1": 164, "symmetry": "Eg", "area_percent_of_strongest": null, "kinetic_energy_and_motion": "K 65%, O 33%"}, {"frequency_cm-1": 173, "symmetry": "A1g", "area_percent_of_strongest": null, "kinetic_energy_and_motion": "K 77%, Co 16%"}, {"frequency_cm-1": 197, "symmetry": "Eg", "area_percent_of_strongest": null, "kinetic_energy_and_motion": "K 51%, O 49%"}, {"frequency_cm-1": 198, "symmetry": "B2g", "area_percent_of_strongest": null, "kinetic_energy_and_motion": "K 94%"}, {"frequency_cm-1": 207, "symmetry": "Eg", "area_percent_of_strongest": null, "kinetic_energy_and_motion": "K 81%"}, {"frequency_cm-1": 221, "symmetry": "A1g", "area_percent_of_strongest": null, "kinetic_energy_and_motion": "O 71%, K 17%; bends Co₂O₅ groups"}, {"frequency_cm-1": 226, "symmetry": "B1g", "area_percent_of_strongest": null, "kinetic_energy_and_motion": "O 69%, Co 24%; bends Co₂O₅ groups"}, {"frequency_cm-1": 233, "symmetry": "B2g", "area_percent_of_strongest": null, "kinetic_energy_and_motion": "Co 56%, O 40%; stretches Co–O symmetrically"}, {"frequency_cm-1": 275, "symmetry": "A1g", "area_percent_of_strongest": null, "kinetic_energy_and_motion": "Co 65%, O 23%; stretches Co–O symmetrically"}, {"frequency_cm-1": 286, "symmetry": "B2g", "area_percent_of_strongest": null, "kinetic_energy_and_motion": "O 57%, Co 35%; bends Co₂O₅ groups"}, {"frequency_cm-1": 573, "symmetry": "Eg", "area_percent_of_strongest": null, "kinetic_energy_and_motion": "O 80%, Co 20%; stretches Co–O antisymmetrically"}, {"frequency_cm-1": 624, "symmetry": "A1g", "area_percent_of_strongest": null, "kinetic_energy_and_motion": "O 95%; stretches Co–O symmetrically"}, {"frequency_cm-1": 645, "symmetry": "B2g", "area_percent_of_strongest": null, "kinetic_energy_and_motion": "O 94%; stretches Co–O symmetrically"}], "optical_modes_by_where_symmetry_allows_them": {"Raman": "5A1g + 4B1g + 6B2g + 9Eg", "infrared": "6A2u + 12Eu", "neither Raman nor infrared": "2A1u + 3A2g + 6B1u + B2u"}, "mean_electronic_permittivity_in_PBEsol": null}, "ground_state": {"method": "r²SCAN+U", "program": "dft", "energy_above_hull_meV_per_atom": 0, "magnetic_order": "antiferromagnetic"}, "notes_on_the_results": {"notes": ["Those differ slightly, which adds to the error of any difference between the runs, and can by itself fail a check.", "Its lines under 50 cm⁻¹ aren't counted among the strongest, in the shares or in the efficiencies. They lie close to the laser's own line, and their areas go nearly as the inverse square of an unsure frequency. As calculated, and in percent of the strongest line above 50 cm⁻¹, the area is 181 at 34 cm⁻¹.", "By the unsettled areas, the line of largest area above 50 cm⁻¹, at 573 cm⁻¹ and of symmetry Eg, has an efficiency of 1617 × 10⁻⁹ per cm and steradian, and 31% of the area of all the lines above 50 cm⁻¹. Together, they have 5165 × 10⁻⁹ per cm and steradian.", "For the three strongest lines above 50 cm⁻¹ by the unsettled areas, the sites with at least 15% of the kinetic energy are: O2 (80%) and Co (20%) in the Eg line at 573 cm⁻¹; K2 (31%), K3 (21%), K1 (19%) and Co (16%) in the Eg line at 69 cm⁻¹; Co (65%) and O2 (23%) in the A1g line at 275 cm⁻¹. An element's sites are numbered in the structure's order.", "With a least direct gap of only 0.42 eV in PBEsol, the Raman strengths are rough, and in our test a gap of 1.2 eV gave ZnO the wrong strongest line. They grow fast as a gap narrows, so any error in the gap shows in them, and a laser of 2.33 eV that is near the real gap, or above it, gives other strengths, by resonance.", "Its harmonic spectrum, by frozen waves, has a mode of 30i cm⁻¹ at R, so the crystal may distort at 0 K, and all of this is for the undistorted structure."]}, "run_times": {"this_property": ["r²SCAN+U finite-difference Γ-point phonons with their ground state (26 atoms, 36 k-points, spin-polarised): 22 min on 16 vCPUs (AMD EPYC).", "PBEsol single point (26 atoms, 16 k-points, spin-polarised): 43 s on 4 vCPUs (Intel Xeon).", "PBEsol DFPT Raman tensors and χ⁽²⁾ with their ground state (26 atoms, 32 k-points, 32-point k-mesh for the field's response in a reduced basis, spin-polarised): 27 min on 16 vCPUs (Intel Xeon).", "PBEsol single point (26 atoms, 16 k-points, spin-polarised): 82 s on 4 vCPUs (Intel Xeon).", "PBEsol single point (26 atoms, 72 k-points, spin-polarised): 64 s on 16 vCPUs (Intel Xeon).", "PBEsol single point with band energies, 2 runs (26 atoms, 72 k-points, spin-polarised): 2.6 min (bands at 8 k-points) and 3.5 min (bands at 71 k-points) on 16 vCPUs (Intel Xeon).", "Together these used 15 vCPU-hours."]}}